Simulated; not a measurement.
{"formula": "Gd2H2Br3Cl", "space_group": "P3m1", "property": "refractive index and optical absorption", "method": {"name": "r²SCAN+rVV10 by independent particles, moved to HSE06's gap, without excitons, local fields, phonons or spin–orbit coupling", "program": "dft", "known_error": "We have no test on magnets, and in our tests on 54 other crystals with direct gaps over 1.2 eV, it missed the refractive index measured below the gap by 3% on average."}, "notes": ["In a magnet one shift for all transitions is crude, and those within an ion's own shell, which colour many such crystals, are missing. Local fields would lower the index and the absorption most for light polarised perpendicular to its layers. In our tests on four layered semiconductors, that index less the one within the layers was 0.2 to 0.6 too high, so a large birefringence may be half the real one, and a small one many times too small or of the wrong sign. r²SCAN+rVV10 misplaces the f levels of Gd, so the transitions from or to them are unreliable.", "The onsets rest on HSE06's gap, which is too narrow in such halides, and leave out excitons, which lower a real edge and so take back part of that error. In our tests on five, that gap lay from 1.5 eV under the measured edge of absorption to 0.3 above it.", "The remaining notes are on the crystal's structure and ground state.", "The gap of a halide in r²SCAN+rVV10 is typically 25 to 35% too narrow, by our tests.", "r²SCAN+rVV10 can choose the wrong magnetic order, or give one to a crystal that really has none."], "caution": "Some of these results are doubtful; see the notes after them.", "structure": {"cell": {"a": 3.843, "c": 13.713}, "sites": [["Gd", "1a", 0, 0, 0], ["Gd", "1a", 0, 0, 0.4882], ["H", "1b", "1/3", "2/3", 0.4896], ["H", "1c", "2/3", "1/3", -0.0001], ["Br", "1b", "1/3", "2/3", 0.1403], ["Br", "1b", "1/3", "2/3", 0.8596], ["Br", "1c", "2/3", "1/3", 0.6292], ["Cl", "1c", "2/3", "1/3", 0.3622]], "relaxed_in": "r²SCAN+rVV10", "starting_structure": "a calculated one from the Open Quantum Materials Database"}, "values": {"refractive_index_at_long_wavelengths": 2.01, "electronic_permittivity": 4.02, "refractive_index_at_589_nm": 2.05, "refractive_index_at_589_nm_by_polarisation": {"across c": 2.08, "along c": 1.99}, "birefringence_at_long_wavelengths": 0.077, "birefringence_at_589_nm": 0.086, "abbe_number": 32, "onset_of_direct_absorption_at_1_per_μm_eV": 4.91, "onset_above_band_gap_eV": 0.14, "onset_of_direct_absorption_at_10_per_μm_eV": 5.27, "direct_absorption_at_589_nm_per_μm": 0, "efficiency_of_an_ideal_solar_cell_0.5_μm_thick_by_direct_absorption_percent": 0.0}, "ground_state": {"method": "r²SCAN+rVV10", "program": "dft", "energy_above_hull_meV_per_atom": 0, "magnetic_order": "antiferromagnetic"}, "notes_on_the_results": {"notes": ["Every transition is moved up by 1.39 eV, which makes the least direct gap 4.77 eV, as in HSE06. That is also its band gap.", "The transition across r²SCAN+rVV10's least direct gap is weak: its Kane energy 2|p|²/m is 0.03 eV, as a mean over polarisations (0.01 across c and 0.08 along c). That is summed over the 3 transitions within about 0.03 eV of the lowest. The first transition at that point whose mean Kane energy is 1 eV or more lies 1.03 eV higher.", "The polarisations' onsets lie close together: their spread, from where one reaches 1 per μm to where all do, is 0.03 eV.", "Up to 12 eV, the mean ε₂, smoothed by 0.1 eV, has peaks of 3.6 at 6.2 eV and 7.0 at 8.0 eV.", "The order of its spins splits polarisations that the given structure makes alike, so the spread of the onsets is unsure, and the birefringence may owe something to that order."]}, "run_times": {"this_property": ["HSE06 single point with band energies (16 atoms, 18 k-points, bands at 6 k-points, spin-polarised): 63 s on 16 vCPUs (Intel Xeon).", "r²SCAN+rVV10 single point with independent-particle optics (16 atoms, 144 k-points, 180 bands, k·p interpolation between the k-points, spin-polarised): 2.7 min on 16 vCPUs (Intel Xeon).", "r²SCAN+rVV10 single point with independent-particle optics (16 atoms, 144 k-points, 1 k-point for the optics, 79 empty bands, spin-polarised): 2.1 min on 16 vCPUs (Intel Xeon).", "Together these used 94 vCPU-minutes."]}}